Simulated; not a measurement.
{"fragment": "WO2(CH3)Cl", "formula": "WCH3O2Cl", "face": "W(110)", "about": "Part of a network of reactions for the thermal atomic layer deposition of W on itself. The slab was cut from the crystal at rev-vdW-DF2's lattice (a = 3.172 Å), and is 6.7 Å thick, with its lowest 50% of atoms held. In rev-vdW-DF2's tests of this slab with Cl, CO and an adatom, a finer k-mesh than the energies' moved an energy of adsorption by up to 0.04 eV (2.1%), a wider cell (where the site was the same) by 0.010 eV (0.5%), and more held layers by 0.02 eV (0.8%), where the percentages are of those energies' mean size.", "method": "Plane-wave PAW DFT. rev-vdW-DF2 made the structures and vibrations, from starts that learned potentials proposed, and r²SCAN+rVV10, optB88-vdW and RPBE are single points on those structures. optB88-vdW is close kin to rev-vdW-DF2, so their agreement shows little, and RPBE has no dispersion, so it binds large fragments too weakly. A star marks what is adsorbed. Each fragment is alone in its cell on a clean face, where a film that grows is crowded and rough. Energies are electronic, with no zero-point energy unless they say so. The slab is W64, with its lowest 32 atoms held, in a cell of 1.14 nm² by 25 Å, with a dipole correction. Its k-mesh is 3×3 for structures and 3×3 for energies, which are extrapolated from a Gaussian smearing of 0.2 eV. Each energy had a search for lower electronic states. rev-vdW-DF2's also tested for a magnet, and the other methods have spin only where it found one. Free molecules and solids were relaxed in rev-vdW-DF2 too, in cells and meshes of their own, and each method has one cutoff for them and the slab. Atoms count as bonded within 1.22 times the sum of their covalent radii plus 0.1 Å, and hollows of different stacking aren't told apart. Wavenumbers are with the slab held still, so by the reduced mass the stretch of a bond to one of its atoms is too low, by up to about half where that atom is much the lighter.", "search": "The learned potential PET-MAD relaxed 112 starts, which were made by docking it at random sites. It then tried 96 changes to the lowest. Another learned potential relaxed 144 more starts. DFT relaxed 6 of the proposed structures.", "known_errors": ["Against 9 binding energies of H, O and small molecules on Ru, Rh and Ir, derived from measurements, the mean absolute error was 0.33 eV (29% of the mean size) in rev-vdW-DF2, 0.49 (43%) in r²SCAN+rVV10, 0.33 (29%) in optB88-vdW and 0.29 (25%) in RPBE. In rev-vdW-DF2, all of them were too strong. RPBE's error is mostly that of NH₃ and two alkanes, which it binds too weakly or not at all. In rev-vdW-DF2, 7 differences between them of over 0.2 eV (0.61 on average) were 25% off, and 100% had the right sign. So rev-vdW-DF2 missed our pass mark (0.2 eV and 25%, with differences under 50% off and 85% right in sign). Trends between faces are barely tested. No measured case had a halogen, a precursor or a large ligand, or was on Mo or a compound.", "In all 26 whole reactions that were checked against tabulated enthalpies (of metal halides, carbonyls and RuO₄), all four methods put the way from the gaseous precursor to the film too far uphill, by a mean 1.6 to 1.9 eV a molecule (47% to 57% of the mean size). Their spread doesn't show this error, and how it's shared among the steps is unknown.", "A random 75 early fragments were searched again, about three times as hard and from another seed. In rev-vdW-DF2 that found a state over 0.1 eV lower (3% of a mean formation energy) in 6 of them, by at most 0.8 eV. The larger ones among them had had about 50 to 65 starts on PET-MAD, where later ones have 112."], "first_starts_that_became_something_else_on_PET-MAD": {"WO2(CH3)* + Cl*": 41, "WO2Cl* + CH3*": 4, "WO(CH3)* + Cl* + O*": 2, "WO(CH3)Cl* + O*": 2, "others": 1}, "formation_energy_eV": {"reaction": "W(solid) + CH4(g) + HCl(g) + 2 H2O(g) → WO2(CH3)Cl* + 3 H2(g)", "rev-vdW-DF2": -3.34, "r²SCAN+rVV10": -3.56, "optB88-vdW": -3.66, "RPBE": -2.02, "range": "1.64 eV, 52% of their mean size (0.32 eV without RPBE)", "signs": "agree"}, "in_rev-vdW-DF2": {"bonded": "W to 4 W; Cl to 1 W; O to 1 W (×2)", "bonds_to_the_slab_Å": {"W1–W(s)": [2.59, 2.87, 2.88, 3.22], "Cl6–W(s)": [2.48], "O7–W(s)": [1.93], "O8–W(s)": [1.99]}, "own_bonds_Å": {"W1–C2": 2.14, "C2–H3": 1.1, "C2–H4": 1.1, "C2–H5": 1.11, "W1–Cl6": 2.6, "W1–O7": 1.92, "W1–O8": 1.86}, "bader_charge_e": -1.41, "bader_charges_e": {"W1": 1.56, "C2": -0.43, "H3": 0.02, "H4": 0.02, "H5": 0.01, "Cl6": -0.58, "O7": -1.0, "O8": -1.0}, "work_function_eV": {"clean": 5.02, "with_it": 5.06}, "d_band_centre_of_the_bonded_atoms_when_clean_eV": 0.0, "largest_move_of_a_slab_atom_Å": 0.22, "wavenumbers_cm-1": "68 78 93 107 125 155 175 201 229 255 300 417 491 506 554 594 637 661 1149 1358 1370 2898 2976 3022", "poses_and_their_eV_above_it_on_the_structures_mesh": [["W to 4 W; Cl to 1 W; O to 1 W (×2)", 0.0], ["W to 4 W; Cl to 1 W; O to 3 W; O to 2 W", 0.2], ["W to 4 W; Cl to 1 W; O to 2 W; O to 3 W", 0.28]], "structure_Å": "W1 0.00 0.00 2.20; C2 0.72 1.27 3.76; H3 1.83 1.28 3.73; H4 0.36 2.30 3.73; H5 0.40 0.81 4.71; Cl6 -2.21 1.31 2.59; O7 -1.30 -1.41 2.05; O8 1.41 -1.21 2.19; W(s) 1.56 -1.39 0.21; W(s) 0.61 1.22 0.00; W(s) -1.33 -1.48 0.13; W(s) -2.14 1.21 0.12"}, "doubts": ["Some of these results are doubtful; see the notes after them."], "notes_on_the_results": {"doubts": ["In DFT 3 of its 6 starts didn't stay whole, and the lowest of those became WO2(CH3)* + Cl*, so this minimum may be a high and short-lived one, whose energy is no guide to how strongly the face binds it."]}, "run_times": ["a search for a fragment's poses with the learned potential PET-MAD (72 atoms): 416 s on 16 vCPUs (AMD EPYC).", "relaxations with a learned potential, and not DFT (72 atoms): 31 s on one shared H100.", "rev-vdW-DF2 relaxation of a slab, 7 runs (64 to 72 atoms): 78 to 959 s each on 16 vCPUs (AMD EPYC, Intel Xeon).", "rev-vdW-DF2 single point on a slab, with a search for lower electronic states, 3 runs (64 to 72 atoms): 122 to 322 s each on 16 vCPUs (AMD EPYC, Intel Xeon).", "r²SCAN+rVV10 single point on a slab, with a search for lower electronic states, 2 runs (64 to 72 atoms): 151 to 212 s each on 16 vCPUs (AMD EPYC).", "optB88-vdW single point on a slab, with a search for lower electronic states, 2 runs (64 to 72 atoms): 45 to 340 s each on 16 vCPUs (AMD EPYC).", "RPBE single point on a slab, with a search for lower electronic states, 2 runs (64 to 72 atoms): 29 to 54 s each on 16 vCPUs (AMD EPYC, Intel Xeon).", "rev-vdW-DF2 force constants of an adsorbate by finite differences in the DFT code, 2 runs (72 atoms): 1,240 to 2,438 s each on 16 vCPUs (Intel Xeon)."]}